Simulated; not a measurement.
{"formula": "Sr3LaAs3", "space_group": "P2_13", "property": "effective masses", "method": {"name": "r²SCAN+rVV10 without spin–orbit coupling or phonons, as the bare bands' conductivity masses, averaged over each edge's carriers at 300 K", "program": "The DFT code and BoltzTraP2 26.3.1", "known_error": "In our tests against HSE06 with spin–orbit coupling, r²SCAN's mean masses were 8% off for the electrons of 12 semiconductors and 13% off for the holes of nine, which were mostly too light."}, "notes": ["The distance to the next band is the least at one k-point, among the states within 0.1 eV of the edge.", "Spin–orbit coupling splits a degenerate valence top, and in our tests on nine cubic crystals made the holes' density-of-states mass 1.8 times lighter.", "The remaining notes are on the crystal's structure and ground state.", "The gap in r²SCAN+rVV10 is typically 20 to 30% too narrow, by our tests."], "values": {"electron_mass_mₑ": 1.2, "electron_density_of_states_mass_mₑ": 2.1, "effective_density_of_conduction_states_at_300_K_per_cm3": 7.7e+19, "conduction_bottom_at": "Γ", "distance_to_the_next_conduction_band_eV": 0.0, "hole_mass_mₑ": 0.47, "hole_density_of_states_mass_mₑ": 0.89, "effective_density_of_valence_states_at_300_K_per_cm3": 2.1e+19, "valence_top_at": "Γ", "distance_to_the_next_valence_band_eV": 0.0}, "structure": {"cell": {"a": 9.37}, "sites": [["Sr", "4a", 0.0667, 0.0667, 0.0667], ["Sr", "4a", 0.5701, 0.5701, 0.5701], ["Sr", "4a", 0.8145, 0.8145, 0.8145], ["La", "4a", 0.314, 0.314, 0.314], ["As", "12b", 0.007, 0.2503, 0.3789]], "relaxed_in": "r²SCAN+rVV10", "starting_structure": "a calculated one from the Alexandria database"}, "ground_state": {"method": "r²SCAN+rVV10", "program": "dft", "energy_above_hull_meV_per_atom": 0, "magnetic_order": "none"}, "notes_on_the_results": {"notes": ["Two bands meet at the conduction bottom, to within 5 meV.", "Three bands meet at the valence top, to within 5 meV."]}, "run_times": {"this_property": ["r²SCAN+rVV10 single point with band energies, 6 runs (28 atoms, 3×3×3 k-mesh): from 19 s (bands at 11 k-points) to 4.2 min (bands at 320 k-points) on 16 vCPUs (AMD EPYC), summing to 12 min.", "BoltzTraP2, band interpolation and Boltzmann transport (28 atoms, 12 bands, 162 irreducible k-points): 8 s on 4 vCPUs (AMD EPYC).", "Together these used 3.2 vCPU-hours."]}}